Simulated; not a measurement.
{"formula": "RbBaBr3", "space_group": "Pnma", "property": "band gap", "method": {"name": "HSE06, without phonons or spin–orbit coupling, but for the values that name the coupling", "program": "dft"}, "notes": ["The change that spin–orbit coupling makes to the gap is from HSE06 made self-consistent with it."], "structure": {"cell": {"a": 8.487, "b": 4.874, "c": 18.001}, "sites": [["Rb", "4c", 0.1315, 0.25, 0.2033], ["Ba", "4c", 0.263, 0.25, 0.9527], ["Br", "4c", 0.0071, 0.25, 0.4018], ["Br", "4c", 0.1572, 0.25, 0.7842], ["Br", "4c", 0.367, 0.25, 0.5553]], "relaxed_in": "r²SCAN+rVV10", "starting_structure": "a calculated one from the Alexandria database"}, "values": {"band_gap_eV": 5.47, "gap_type": "direct", "valence_top_at": "Γ", "conduction_bottom_at": "Γ", "least_direct_gap_eV": 5.47, "band_gap_with_spin_orbit_eV": 5.36, "least_direct_gap_with_spin_orbit_eV": 5.36}, "ground_state": {"method": "r²SCAN+rVV10", "program": "dft", "energy_above_hull_meV_per_atom": 20, "band_gap_eV": 4.82, "magnetic_order": "none"}, "notes_on_the_results": {"on_the_method": {"known_error": "In our tests on ten ionic halides to which it gave 4 to 6 eV, HSE06 was 1.1 to 2.6 eV narrower than the measured band gap."}}, "run_times": {"this_property": ["HSE06 single point with band energies (20 atoms, 8 k-points, bands at 4 k-points): 20 s on 32 vCPUs (Intel Xeon).", "HSE06 single point with band energies (20 atoms, 6 k-points, bands at 6 k-points): 15 s on 16 vCPUs (AMD EPYC).", "r²SCAN+SOC single point with band energies (20 atoms, 8 k-points, with a search for the band edges over many further k-points): 9 s on 16 vCPUs (AMD EPYC).", "HSE06+SOC single point (20 atoms, 6 k-points): 1.7 min on 16 vCPUs (Intel Xeon).", "r²SCAN single point, 2 runs (20 atoms): 14 s (12 k-points) and 45 s (48 k-points) on 4 vCPUs (Intel Xeon).", "r²SCAN single point with band energies (20 atoms, 12 k-points, bands at 32 k-points): 21 s on 16 vCPUs (Intel Xeon).", "r²SCAN single point with band energies (20 atoms, 12 k-points, bands at 4 k-points): 21 s on 4 vCPUs (Intel Xeon).", "Together these used 56 vCPU-minutes."]}}